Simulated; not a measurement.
{"formula": "Zr3SnN2", "space_group": "P6_3/mmc", "property": "band gap", "method": {"name": "HSE06, without phonons or spin–orbit coupling, but for the values that name the coupling", "program": "dft", "known_error": "In our tests HSE06 closed several narrow gaps, of up to 0.3 eV, and an optical one of 0.75 eV. A zero can also be false where the real crystal has a lower symmetry."}, "notes": ["The calculation keeps the crystal's symmetry, so it could miss a gap that needs orbitals or charges to order, or atoms to pair."], "structure": {"cell": {"a": 3.245, "c": 20.311}, "sites": [["Zr", "2a", 0, 0, 0], ["Zr", "4f", "1/3", "2/3", 0.1304], ["Sn", "2b", 0, 0, 0.25], ["N", "4f", "1/3", "2/3", 0.5636]], "relaxed_in": "r²SCAN", "starting_structure": "a calculated one from the Open Quantum Materials Database"}, "values": {"band_gap_eV": 0.0, "band_gap_with_spin_orbit_eV": 0.0}, "ground_state": {"method": "r²SCAN", "program": "dft", "energy_above_hull_meV_per_atom": 42, "band_gap_eV": 0.0, "band_gap_with_spin_orbit_eV": 0.0, "magnetic_order": "none"}, "notes_on_the_results": {"notes": ["When HSE06 is made self-consistent with spin–orbit coupling, there is still no gap."]}, "run_times": {"this_property": ["HSE06 single point with band energies (12 atoms, 162 k-points, bands at 7 k-points): 56 s on 16 vCPUs (AMD EPYC).", "r²SCAN+SOC single point with band energies (12 atoms, 200 k-points, with a search for the band edges over many further k-points): 22 s on 16 vCPUs (AMD EPYC).", "HSE06+SOC single point with band energies (12 atoms, 162 k-points, bands at 2 k-points): 4.0 min on 32 vCPUs (AMD EPYC).", "Together these used 2.5 vCPU-hours."]}}